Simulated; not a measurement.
{"formula": "PdAl", "space_group": "P2_13", "property": "vacancy", "of": {"defect": "Pd vacancy", "charge": 0}, "method": {"name": "r²SCAN supercell, relaxed in a fixed cell", "program": "our DFT code", "known_error": "In 25 pure metals the vacancy's energy was 0.3 eV from the measured one on average and up to 1.1 eV off; no alloy or metallic compound was checked, and of magnetic compounds only two oxides, whose O vacancies were 0.3 and 0.9 eV too high."}, "notes": ["It is in a supercell of 64 atoms that repeats every 9.7 Å.", "In the compound the chemical potential of Pd is at most its element's, and wherever it is lower, the vacancy costs less by as much."], "caution": "The crystal's structure or ground state is in some doubt; see the notes after the results.", "structure": {"cell": {"a": 4.865}, "sites": [["Pd", "4a", 0.1023, 0.1023, 0.1023], ["Al", "4a", 0.4056, 0.4056, 0.4056]], "relaxed_in": "r²SCAN", "starting_structure": "a calculated one from the Materials Project"}, "values": {"formation_energy_with_its_atom_put_in_its_element_eV": 2.41, "the_same_with_no_atom_moved_eV": 2.53, "element_as": "fcc Pd (space group Fm-3m, ferromagnetic in r²SCAN, unlike the real metal; the moments lower it by about 10 meV per atom)", "change_of_net_moment_muB": 0.0}, "ground_state": {"method": "r²SCAN", "program": "our DFT code", "energy_above_hull_meV_per_atom": 0, "magnetic_order": "none"}, "notes_on_the_results": {"notes": ["Relaxing moves the nearest atoms: 7 Al by 0.05 Å inwards on average; 6 Pd by 0.03 Å inwards on average.", "A learned potential (PET-OMat) gave DFT its first guess, and found no other low minimum by pushing the atoms around this vacancy.", "The remaining notes are on the crystal's structure and ground state.", "Only estimates put some other structures of this formula higher, so one may still be lower. They rest partly on a stored DFT result in VASP's r²SCAN+rVV10, shifted by a fit to the scale of our DFT code's r²SCAN, and partly on a structure that a learned potential relaxed, and DFT didn't."]}, "run_times": {"this_property": ["The learned potential PET-OMat, relaxations of a supercell with a vacancy (63 atoms, 1 defect position): 34 s on 16 vCPUs (AMD EPYC).", "Our DFT code, r²SCAN relaxation in a fixed cell, 2 runs (3×3×3 k-mesh): 61 s (63 atoms, 3 steps) and 3.6 min (64 atoms, 4 steps) on 16 vCPUs (AMD EPYC).", "Our DFT code, r²SCAN single point, 4 runs (63 atoms): from 35 s (3×3×3 k-mesh) to 6.7 min (250 k-points) on 16 vCPUs, summing to 14 min.", "Our DFT code, r²SCAN single point, 2 runs (8 atoms): 6 s (6×6×6 k-mesh) and 24 s (2,000 k-points) on 4 vCPUs (Intel Xeon).", "Together these used 5.1 vCPU-hours.", "Its runs, timed or not, include those on the perfect crystal, but not any shared ones behind its element's energy."]}}